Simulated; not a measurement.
{"material": "amorphous Si₂₉Se₄₀Te₃₁", "nominal_atomic_percent": {"Se": 40.0, "Si": 29.0, "Te": 31.0}, "how_its_cells_were_made": "A learned potential (a NEP) cooled 6 melts of about 100 atoms (starting temperature 1200 K) at 0.7 K/ps, under 0.3 GPa, and another, PET-MAD, annealed them. VASP, in r²SCAN+rVV10 without spin, then relaxed each glass's atoms and volume at 0 K. The melts were cooled under a load, which was chosen to bring six trial glasses near their measured densities. So fast a quench leaves more disorder than a real glass has, and the composition may really crystallise or unmix.", "cell": "Number 6 of 6. One cell's values scatter about the glass's.", "atoms_in_the_cell": {"Se": 40, "Si": 29, "Te": 31}, "structure": {"method": "A learned potential's quench, last relaxed in r²SCAN+rVV10 by our DFT code.", "cubic_cell_side_angstrom": 14.88, "positions_angstrom": {"Se": [[8.93, 1.65, 12.31], [14.68, 10.76, 2.67], [7.65, 6.07, 2.97], [2.21, 4.43, 5.38], [8.33, 3.73, 14.83], [14.43, 14.51, 2.73], [9.05, 5.73, 6.27], [5.05, 12.9, 9.07], [7.09, 13.36, 12.35], [8.8, 13.87, 9.36], [6.36, 11.82, 5.45], [7.89, 7.2, 14.49], [11.25, 1.02, 0.45], [7.31, 10.4, 10.09], [3.96, 5.8, 2.4], [12.54, 4.26, 13.69], [13.31, 12.74, 14.53], [0.45, 1.0, 14.64], [12.41, 14.59, 7.97], [6.78, 6.9, 8.92], [8.96, 10.17, 3.25], [11.14, 13.85, 12.1], [10.03, 12.41, 6.22], [5.48, 8.63, 3.96], [9.13, 5.39, 11.41], [11.51, 7.06, 8.86], [0.04, 2.02, 8.64], [2.03, 4.45, 14.32], [7.48, 0.34, 6.49], [11.28, 3.27, 7.67], [8.65, 13.99, 3.25], [8.82, 9.18, 6.81], [5.03, 0.21, 3.93], [2.53, 2.31, 2.49], [3.06, 11.55, 4.14], [4.19, 9.24, 8.25], [14.54, 6.23, 6.98], [2.93, 9.03, 1.28], [2.03, 12.56, 0.61], [1.92, 8.18, 4.93]], "Si": [[2.27, 2.38, 0.16], [5.05, 10.71, 9.77], [8.97, 14.4, 11.56], [2.01, 10.9, 2.18], [14.77, 12.69, 1.41], [4.63, 7.42, 9.58], [11.16, 5.98, 5.34], [6.88, 14.05, 4.67], [8.59, 10.88, 5.35], [13.02, 1.82, 7.36], [13.39, 6.16, 12.64], [7.77, 5.29, 13.23], [0.79, 6.17, 4.98], [14.69, 14.61, 8.39], [7.05, 12.65, 10.16], [12.42, 8.73, 10.18], [11.53, 3.66, 5.39], [11.03, 1.06, 13.05], [8.27, 12.05, 2.09], [8.16, 4.47, 4.55], [2.2, 4.47, 3.08], [5.57, 1.47, 5.84], [7.19, 5.06, 10.21], [10.69, 10.46, 7.31], [3.42, 7.86, 3.21], [5.15, 10.84, 3.6], [8.78, 5.67, 1.06], [12.48, 7.23, 6.8], [11.56, 13.66, 0.83]], "Te": [[3.34, 14.7, 12.14], [0.37, 7.24, 13.97], [14.83, 5.54, 2.69], [4.5, 7.96, 12.07], [12.12, 13.61, 3.31], [0.58, 13.24, 10.37], [0.01, 9.73, 12.83], [4.4, 1.18, 14.33], [11.28, 5.6, 1.35], [12.7, 2.51, 11.77], [11.57, 7.48, 3.35], [13.62, 2.36, 4.97], [14.28, 5.22, 10.45], [9.64, 12.19, 0.03], [0.12, 9.0, 10.19], [3.72, 1.42, 7.51], [9.73, 2.65, 3.91], [0.85, 1.13, 12.11], [11.56, 7.91, 12.39], [5.41, 1.63, 9.74], [11.19, 10.92, 9.72], [5.87, 11.83, 1.4], [12.71, 9.62, 6.03], [2.04, 4.84, 11.2], [3.26, 5.48, 8.78], [7.63, 2.96, 8.9], [3.7, 10.63, 11.85], [5.83, 3.92, 5.38], [1.05, 13.69, 6.44], [0.68, 11.43, 8.16], [5.57, 4.68, 12.11]]}}, "density": {"method": "The volume that VASP's r²SCAN+rVV10 gave after the learned potential's quench.", "known_error": "It was about 4% under the measured density in 32 chalcogenide glasses and films.", "g_per_cm3": 4.0}, "thermal_conductivity": {"method": "Calculated by the harmonic theory of Allen and Feldman, in r²SCAN+rVV10 without spin, by our plane-wave PAW DFT code. That relaxed the cell's atoms again at its volume, to 0.003 eV/Å, and found its force constants by perturbation theory, at 300 eV and Γ. They were interpolated to 4×4×4 wavevectors, with the long-ranged forces of the Born charges. A mode's diffusivity sums its couplings to the others by the heat flux, and we gave that sum's delta function a Gaussian's standard deviation of 0.41 meV, which is four spacings of the lower half of the modes. The modes have Bose–Einstein statistics, and the structure is frozen at every temperature. Anharmonicity, the long free paths of sound waves, any electrons' heat and a film's interfaces are left out.", "known_error": "It usually reads low, and it failed its check on changes. For about 35 chalcogenide glasses and films at room temperature, it gave a median of about 0.75 of the measured value, and 0.6 to 1.15 for eight in ten. Most bulk selenides read about 0.7, as did Ge₂Sb₂Te₅, the best-measured film, while one laboratory's films and two Te-rich glasses mostly read high. It followed the changes among bulk Ge–Ga–Se glasses, but among like tellurides it did worse than assuming none. Other temperatures are unchecked, and many such glasses soften or crystallise below 600 K.", "at_300_k_w_per_m_k": 0.128, "along_x_y_and_z_at_300_k_w_per_m_k": [0.135, 0.142, 0.108], "by_temperature_w_per_m_k": {"100 K": 0.111, "150 K": 0.119, "200 K": 0.123, "250 K": 0.126, "300 K": 0.128, "400 K": 0.13, "500 K": 0.131, "600 K": 0.132}}, "dielectric_response": {"method": "Perturbation theory in r²SCAN+rVV10 by our DFT code, on one shifted k-point, with the ions' part from the harmonic modes at Γ. One soft mode can dominate that part in a cell.", "known_error": "These weren't checked against measurements, and defect levels in a quenched cell's gap can inflate them. In 99 chalcogenide cells the electronic constant was a median 6% above that of a method in VASP, and the static one 9%.", "electronic_dielectric_constant": 6.58, "static_dielectric_constant": 8.77, "mean_born_charges_e": {"Se": -1.27, "Si": 2.15, "Te": -0.38}}, "run_times": ["r²SCAN+rVV10 relaxation, perturbation theory with a field and Allen–Feldman sums in our DFT code (100 atoms): 1,001 s on 16 vCPUs (AMD EPYC)."]}